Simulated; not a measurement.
{"formula": "AgGa3Al6", "space_group": "Cmc2_1", "property": "plasma frequency and Fermi velocity", "method": {"name": "r²SCAN", "program": "The DFT code and BoltzTraP2 26.3.1", "known_error": "In our tests on 28 metals, its plasma frequencies missed the measured ones by 13% in the median and were mostly too high, most of all in the magnets Fe and FeSn, at 1.7 and 2.6 times the measured."}, "notes": ["BoltzTraP2 interpolated the bands from 5180 irreducible k-points. The sums over the Fermi surface are at 300 K, without spin–orbit coupling. The plasma frequency is Drude's, unscreened. All electrons are taken to have one mean free path λ, which isn't calculated. Correlations that make electrons heavier are left out."], "structure": {"cell": {"a": 7.715, "b": 13.362, "c": 6.841}, "sites": [["Ag", "4a", 0, 0.1704, 0], ["Ga", "4a", 0, 0.4443, 0.278], ["Ga", "8b", 0.246, 0.0879, 0.497], ["Al", "4a", 0, 0.0021, 0.7294], ["Al", "4a", 0, 0.2137, 0.6271], ["Al", "8b", 0.1854, 0.2677, 0.3028], ["Al", "8b", 0.1852, 0.4018, 0.62]], "relaxed_in": "r²SCAN", "starting_structure": "a calculated one from the Alexandria database"}, "values": {"plasma_frequency_eV": 5.46, "rms_fermi_velocity_1e5_m_per_s": 7.46, "resistivity_times_mean_free_path_1e-16_ohm_m2": 13.3, "lowest_plasma_frequency_eV": 5.11, "highest_plasma_frequency_eV": 5.86, "resistivity_times_mean_free_path_along_best_axis_1e-16_ohm_m2": 11.7, "resistivity_times_mean_free_path_along_worst_axis_1e-16_ohm_m2": 14.7}, "ground_state": {"method": "r²SCAN", "program": "dft", "energy_above_hull_meV_per_atom": 117, "magnetic_order": "none"}, "notes_on_the_results": {"notes": ["The plasma frequency is 5.86 eV along b, 5.39 along a and 5.11 along c, with a root mean square of 5.46. On their own k-mesh, these sums have 0.36 states per eV and atom at the Fermi level.", "The resistivity times λ is 11.7 × 10⁻¹⁶ Ω m² along b, 13.8 along a and 14.7 along c, with a harmonic mean of 13.3."]}, "run_times": {"this_property": ["r²SCAN single point with band energies, 15 runs (20 atoms, 120 k-points): from 14 s (bands at 47 k-points) to 2.6 min (bands at 1,295 k-points) on 16 vCPUs, summing to 20 min.", "BoltzTraP2, band interpolation and Boltzmann transport, 5 runs (20 atoms): from 9 s (8 bands, 47 irreducible k-points) to 23 s (9 bands, 1,855 irreducible k-points) on 4 vCPUs (Intel Xeon), summing to 65 s.", "BoltzTraP2, band interpolation and Boltzmann transport (20 atoms, 9 bands, 5,180 irreducible k-points): 91 s on 32 vCPUs (Intel Xeon).", "Together these used 6.3 vCPU-hours."]}}